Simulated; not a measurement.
{"formula": "NaAg2RuBr8", "space_group": "P2/m", "property": "relaxed structure and formation energy", "method": {"name": "r²SCAN+rVV10", "program": "dft", "known_error": "On layered crystals in our tests, it missed measured formation enthalpies by 0.08 eV per atom and volumes by 1.9% on average. Its competing phases and elements may have used any of our builds. Put on one zero, their energies agreed within 0.13 meV per atom in nine of ten, but about one magnetic run in fifty ended in another state."}, "notes": ["The hull is built from a list of measured and predicted phases of these elements, in the same method. Most of those were relaxed by a learned potential and then loosely by DFT, which in a few left the potential's cell as it was.", "In our tests the cohesive energies of 22 transition metals missed by 0.4 eV per atom on average, and a compound carries its elements' errors in proportion.", "The states at the Fermi level are averaged over about 0.1 eV.", "A label such as Br1 counts that element's sites, in the structure's order.", "The formation energy is relative to bcc Na, fcc Ag, hcp Ru and solid Br₂.", "Our list of phases has no other structure of this formula, so none was compared.", "Without a U, r²SCAN+rVV10 can turn an insulating oxide or halide with moments into a metal.", "The calculation leaves out spin–orbit coupling, which is strong on Ru, and can change or remove the moments, and with them the order and any gap.", "r²SCAN+rVV10 can give a metal moments that are too large, or that the real one lacks, and can choose the wrong order."], "structure": {"cell": {"a": 6.423, "b": 7.982, "c": 6.822, "beta": 113.11}, "sites": [["Na", "1a", 0, 0, 0], ["Ag", "2k", 0, 0.2355, 0.5], ["Ru", "1b", 0, 0.5, 0], ["Br", "2m", 0.2695, 0, 0.7475], ["Br", "2n", 0.2198, 0.5, 0.7688], ["Br", "4o", 0.2593, 0.2842, 0.2323]], "relaxed_in": "r²SCAN+rVV10", "before_relaxation": {"source": "a calculated one from the Alexandria database", "space_group": "P2/m", "cell": {"a": 6.964, "b": 8.156, "c": 7.006, "beta": 115.13}, "sites": [["Na", "1a", 0, 0, 0], ["Ag", "2k", 0, 0.235, 0.5], ["Ru", "1b", 0, 0.5, 0], ["Br", "2m", 0.2525, 0, 0.7538], ["Br", "2n", 0.2027, 0.5, 0.7766], ["Br", "4o", 0.2434, 0.2868, 0.2369]]}}, "values": {"formation_energy_eV_per_atom": -0.588, "energy_above_hull_meV_per_atom": 10, "cohesive_energy_eV_per_atom": 2.76, "band_gap_eV": 0.0, "states_at_fermi_level_per_eV_per_atom": 0.47, "unenhanced_sommerfeld_coefficient_mJ_per_K2_per_mol_of_atoms": 1.11, "density_g_per_cm3": 5.05, "volume_Å3_per_atom": 26.81, "magnetic_order": "antiferromagnetic", "kind_of_order_is_decided_in_this_method": true, "net_moment_μB_per_formula_unit": 0.0, "dimensions_of_bonding": 2, "is_polar": false, "nearest_neighbours_Å": {"Ru–Br": 2.49, "Ag–Br": 2.66, "Na–Br": 2.88}, "neighbours": {"Na": "6 Br (2 at 2.88 and 4 at 2.89 Å) [NaBr₆ octahedron, angles 77 to 103°]", "Ag": "6 Br (2 at 2.66, 2 at 2.79 and 2 at 2.94 Å) [AgBr₆ octahedron, uneven bonds, angles 76 to 96°]", "Ru": "6 Br (4 at 2.49 and 2 at 2.50 Å) [RuBr₆ octahedron]", "Br1": "2 Ag at 2.66 Å and 1 Na at 2.88 Å", "Br2": "1 Ru at 2.50 Å and 2 Ag at 2.79 Å", "Br3": "1 Ru at 2.49 Å, 1 Na at 2.89 Å and 1 Ag at 2.94 Å"}, "shortest_distances_of_other_pairs_Å": {"Ag–Ag": 3.76, "Na–Ag": 3.89, "Na–Ru": 3.99}, "lowest_mixture_of_other_formulas": [{"formula": "RuBr4", "space_group": "Pbca", "share_of_atoms": 0.417, "formation_energy_eV_per_atom": -0.344, "structure_is_by_analogy": true}, {"formula": "Ag3Br4", "space_group": "C2/m", "share_of_atoms": 0.389, "formation_energy_eV_per_atom": -0.397, "structure_is_by_analogy": true}, {"formula": "NaBr", "space_group": "Fm-3m", "share_of_atoms": 0.167, "formation_energy_eV_per_atom": -1.8, "structure_is_from": "the Materials Project"}, {"formula": "Br2", "share_of_atoms": 0.028}], "energy_above_that_mixture_meV_per_atom": 10}, "notes_on_the_results": {"notes": ["DFT reaches this structure both by itself and after a learned potential has taken the relaxation's first steps. No distortion of lower symmetry was looked for, except any that an order of spins or orbitals brings, so the crystal may be unstable against one.", "Through its 6 Br, Na shares edges with 4 Ag and 2 Ru. Through its 6 Br, Ag shares edges with 2 Na, 2 Ag and 2 Ru. Through its 6 Br, Ru shares edges with 2 Na and 4 Ag.", "The strongest bonds, judged by their lengths, form layers, and the shortest contact between those is Br–Br at 3.55 Å."]}, "run_times": {"relaxation_and_ground_state": ["The learned potential PET-MAD, first guess at the structure, which DFT may not use (12 atoms): 12 s on 4 vCPUs (Intel Xeon).", "r²SCAN+rVV10 single point, 3 runs (12 atoms): from 8 s (60 k-points, light settings) to 37 s (36 k-points, spin-polarised) on 4 vCPUs, summing to 79 s.", "r²SCAN+rVV10 single point, 29 runs (spin-polarised, light settings): from 6 s (12 atoms, 60 k-points) to 37 s (24 atoms, 36 k-points) on 16 vCPUs, summing to 6.6 min.", "r²SCAN+rVV10 relaxation, 6 runs (spin-polarised): from 8 s (12 atoms, 48 k-points, 2 steps) to 2.0 min (24 atoms, 168 k-points, 6 steps) on 16 vCPUs, summing to 3.6 min.", "r²SCAN+rVV10 single point with band energies (24 atoms, 168 k-points, bands at 110 k-points, spin-polarised): 2.4 min on 16 vCPUs (Intel Xeon).", "Together these used 3.4 vCPU-hours."]}}